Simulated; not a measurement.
{"series": "Responses to fields and strains: AlN with 2 X on cation sites and 2 Ti on cation sites, in a cell of 48 formula units, stress-free", "what_changes": "the element X", "about": "These values are gathered from the members' own records, and the series may have further members that aren't given here. A pair of members is compared in the methods that have both. The methods disagree on it if two put it in opposite orders, each by more than any stated margin, and it's otherwise too close to tell if one is within that margin. Signs are counted likewise. A percentage is null where the mean size is within the margin. Agreement between methods doesn't show that they're right.", "quantities": [{"quantity": "the wurtzite phase's static permittivity along c", "methods_and_checks": ["DFT, for one domain at 0 K, from structures that the learned potential PET-MAD proposed. Each functional has its own relaxations. Against measurements, the static permittivity of stress-free cells in r²SCAN+rVV10 had errors of −35 to +15% (9 values) in AlN and its alloys."], "members": [{"member": "Mg", "r²SCAN+rVV10": 9.79, "r²SCAN": 9.81, "PBEsol": 10.51, "LDA": 10.24, "HSE06": 9.77}, {"member": "Ca", "r²SCAN+rVV10": 10.05, "r²SCAN": 10.08, "PBEsol": 10.78, "LDA": 10.51, "HSE06": 10.02}, {"member": "Zn", "r²SCAN+rVV10": 9.91, "r²SCAN": 9.94, "PBEsol": 10.63, "LDA": 10.35, "HSE06": 9.88}, {"member": "Be", "r²SCAN+rVV10": 9.98, "r²SCAN": 10.01, "PBEsol": 10.68, "LDA": 10.4, "HSE06": 9.96}, {"member": "Sr", "r²SCAN+rVV10": 10.78, "r²SCAN": 10.8, "PBEsol": 11.46, "LDA": 11.21, "HSE06": 10.7}], "agreement": {"margin": 0.05, "all methods": {"on_each_member's_sign": {"agree": 5, "disagree": 0}, "on_each_pair's_order": {"agree": 9, "disagree": 0, "too_close_to_tell": 1}}, "r²SCAN against r²SCAN+rVV10": {"on_each_member's_sign": {"agree": 5, "disagree": 0}, "on_each_pair's_order": {"agree": 10, "disagree": 0}, "mean_difference": 0.026, "mean_absolute_difference_as_percent_of_the_mean_size": 0.3, "mean_absolute_difference_in_changes_between_members_as_percent_of_their_mean_size": 1.4}, "PBEsol against r²SCAN+rVV10": {"on_each_member's_sign": {"agree": 5, "disagree": 0}, "on_each_pair's_order": {"agree": 9, "disagree": 0, "too_close_to_tell": 1}, "mean_difference": 0.71, "mean_absolute_difference_as_percent_of_the_mean_size": 7.0, "mean_absolute_difference_in_changes_between_members_as_percent_of_their_mean_size": 5.7}, "LDA against r²SCAN+rVV10": {"on_each_member's_sign": {"agree": 5, "disagree": 0}, "on_each_pair's_order": {"agree": 9, "disagree": 0, "too_close_to_tell": 1}, "mean_difference": 0.44, "mean_absolute_difference_as_percent_of_the_mean_size": 4.4, "mean_absolute_difference_in_changes_between_members_as_percent_of_their_mean_size": 4.7}, "HSE06 against r²SCAN+rVV10": {"on_each_member's_sign": {"agree": 5, "disagree": 0}, "on_each_pair's_order": {"agree": 10, "disagree": 0}, "mean_difference": -0.036, "mean_absolute_difference_as_percent_of_the_mean_size": 0.4, "mean_absolute_difference_in_changes_between_members_as_percent_of_their_mean_size": 6.1}}}, {"quantity": "the wurtzite phase's e33, in C/m²", "methods_and_checks": ["DFT, for one domain at 0 K, from structures that the learned potential PET-MAD proposed. Each functional has its own relaxations. Against measurements, the constants e of stress-free cells in r²SCAN+rVV10 had errors of −13 to +24% (14 values) in AlN and its alloys."], "members": [{"member": "Mg", "r²SCAN+rVV10": 1.61, "r²SCAN": 1.56, "PBEsol": 1.69, "LDA": 1.76, "HSE06": 1.62}, {"member": "Ca", "r²SCAN+rVV10": 1.62, "r²SCAN": 1.57, "PBEsol": 1.7, "LDA": 1.77, "HSE06": 1.63}, {"member": "Zn", "r²SCAN+rVV10": 1.54, "r²SCAN": 1.49, "PBEsol": 1.62, "LDA": 1.69, "HSE06": 1.56}, {"member": "Be", "r²SCAN+rVV10": 1.56, "r²SCAN": 1.5, "PBEsol": 1.65, "LDA": 1.72, "HSE06": 1.57}, {"member": "Sr", "r²SCAN+rVV10": 1.63, "r²SCAN": 1.58, "PBEsol": 1.7, "LDA": 1.78, "HSE06": 1.64}], "agreement": {"margin": 0.015, "all methods": {"on_each_member's_sign": {"agree": 5, "disagree": 0}, "on_each_pair's_order": {"agree": 6, "disagree": 0, "too_close_to_tell": 4}}, "r²SCAN against r²SCAN+rVV10": {"on_each_member's_sign": {"agree": 5, "disagree": 0}, "on_each_pair's_order": {"agree": 7, "disagree": 0, "too_close_to_tell": 3}, "mean_difference": -0.052, "mean_absolute_difference_as_percent_of_the_mean_size": 3.3, "mean_absolute_difference_in_changes_between_members_as_percent_of_their_mean_size": 8.3}, "PBEsol against r²SCAN+rVV10": {"on_each_member's_sign": {"agree": 5, "disagree": 0}, "on_each_pair's_order": {"agree": 7, "disagree": 0, "too_close_to_tell": 3}, "mean_difference": 0.08, "mean_absolute_difference_as_percent_of_the_mean_size": 5.0, "mean_absolute_difference_in_changes_between_members_as_percent_of_their_mean_size": 16.7}, "LDA against r²SCAN+rVV10": {"on_each_member's_sign": {"agree": 5, "disagree": 0}, "on_each_pair's_order": {"agree": 8, "disagree": 0, "too_close_to_tell": 2}, "mean_difference": 0.152, "mean_absolute_difference_as_percent_of_the_mean_size": 9.5, "mean_absolute_difference_in_changes_between_members_as_percent_of_their_mean_size": 8.3}, "HSE06 against r²SCAN+rVV10": {"on_each_member's_sign": {"agree": 5, "disagree": 0}, "on_each_pair's_order": {"agree": 7, "disagree": 0, "too_close_to_tell": 3}, "mean_difference": 0.012, "mean_absolute_difference_as_percent_of_the_mean_size": 0.8, "mean_absolute_difference_in_changes_between_members_as_percent_of_their_mean_size": 8.3}}}, {"quantity": "the wurtzite phase's d33 with its plane clamped, in pm/V", "methods_and_checks": ["DFT, for one domain at 0 K, from structures that the learned potential PET-MAD proposed. Each functional has its own relaxations. Against measurements, the constants d of stress-free cells in r²SCAN+rVV10 had errors of −22 to +28% (9 values) in AlN and its alloys."], "members": [{"member": "Mg", "r²SCAN+rVV10": 4.58, "r²SCAN": 4.44, "PBEsol": 5.25, "LDA": 5.25, "HSE06": 4.65}, {"member": "Ca", "r²SCAN+rVV10": 4.84, "r²SCAN": 4.69, "PBEsol": 5.53, "LDA": 5.53, "HSE06": 4.9}, {"member": "Zn", "r²SCAN+rVV10": 4.28, "r²SCAN": 4.14, "PBEsol": 4.89, "LDA": 4.87, "HSE06": 4.36}, {"member": "Be", "r²SCAN+rVV10": 4.3, "r²SCAN": 4.16, "PBEsol": 4.96, "LDA": 4.95, "HSE06": 4.38}, {"member": "Sr", "r²SCAN+rVV10": 4.89, "r²SCAN": 4.75, "PBEsol": 5.54, "LDA": 5.54, "HSE06": 4.93}], "agreement": {"margin": 0.05, "all methods": {"on_each_member's_sign": {"agree": 5, "disagree": 0}, "on_each_pair's_order": {"agree": 8, "disagree": 0, "too_close_to_tell": 2}}, "r²SCAN against r²SCAN+rVV10": {"on_each_member's_sign": {"agree": 5, "disagree": 0}, "on_each_pair's_order": {"agree": 8, "disagree": 0, "too_close_to_tell": 2}, "mean_difference": -0.142, "mean_absolute_difference_as_percent_of_the_mean_size": 3.1, "mean_absolute_difference_in_changes_between_members_as_percent_of_their_mean_size": 1.1}, "PBEsol against r²SCAN+rVV10": {"on_each_member's_sign": {"agree": 5, "disagree": 0}, "on_each_pair's_order": {"agree": 8, "disagree": 0, "too_close_to_tell": 2}, "mean_difference": 0.656, "mean_absolute_difference_as_percent_of_the_mean_size": 14.3, "mean_absolute_difference_in_changes_between_members_as_percent_of_their_mean_size": 10.2}, "LDA against r²SCAN+rVV10": {"on_each_member's_sign": {"agree": 5, "disagree": 0}, "on_each_pair's_order": {"agree": 8, "disagree": 0, "too_close_to_tell": 2}, "mean_difference": 0.65, "mean_absolute_difference_as_percent_of_the_mean_size": 14.2, "mean_absolute_difference_in_changes_between_members_as_percent_of_their_mean_size": 12.5}, "HSE06 against r²SCAN+rVV10": {"on_each_member's_sign": {"agree": 5, "disagree": 0}, "on_each_pair's_order": {"agree": 8, "disagree": 0, "too_close_to_tell": 2}, "mean_difference": 0.066, "mean_absolute_difference_as_percent_of_the_mean_size": 1.4, "mean_absolute_difference_in_changes_between_members_as_percent_of_their_mean_size": 5.7}}}, {"quantity": "the wurtzite phase's thickness coupling kt², in %", "methods_and_checks": ["DFT, for one domain at 0 K, from structures that the learned potential PET-MAD proposed. Each functional has its own relaxations. Against measurements, the coupling of stress-free cells in r²SCAN+rVV10 had errors of −4 to +94% (7 values) in AlN and its alloys."], "members": [{"member": "Mg", "r²SCAN+rVV10": 7.8, "r²SCAN": 7.4, "PBEsol": 8.7, "LDA": 9.2, "HSE06": 8.0}, {"member": "Ca", "r²SCAN+rVV10": 8.1, "r²SCAN": 7.6, "PBEsol": 9.0, "LDA": 9.5, "HSE06": 8.2}, {"member": "Zn", "r²SCAN+rVV10": 7.0, "r²SCAN": 6.6, "PBEsol": 7.8, "LDA": 8.2, "HSE06": 7.2}, {"member": "Be", "r²SCAN+rVV10": 7.0, "r²SCAN": 6.6, "PBEsol": 8.0, "LDA": 8.5, "HSE06": 7.2}, {"member": "Sr", "r²SCAN+rVV10": 7.7, "r²SCAN": 7.3, "PBEsol": 8.5, "LDA": 9.0, "HSE06": 7.9}], "agreement": {"margin": 0.15, "all methods": {"on_each_member's_sign": {"agree": 5, "disagree": 0}, "on_each_pair's_order": {"agree": 8, "disagree": 0, "too_close_to_tell": 2}}, "r²SCAN against r²SCAN+rVV10": {"on_each_member's_sign": {"agree": 5, "disagree": 0}, "on_each_pair's_order": {"agree": 8, "disagree": 0, "too_close_to_tell": 2}, "mean_difference": -0.42, "mean_absolute_difference_as_percent_of_the_mean_size": 5.6, "mean_absolute_difference_in_changes_between_members_as_percent_of_their_mean_size": 6.7}, "PBEsol against r²SCAN+rVV10": {"on_each_member's_sign": {"agree": 5, "disagree": 0}, "on_each_pair's_order": {"agree": 8, "disagree": 0, "too_close_to_tell": 2}, "mean_difference": 0.88, "mean_absolute_difference_as_percent_of_the_mean_size": 11.7, "mean_absolute_difference_in_changes_between_members_as_percent_of_their_mean_size": 16.7}, "LDA against r²SCAN+rVV10": {"on_each_member's_sign": {"agree": 5, "disagree": 0}, "on_each_pair's_order": {"agree": 8, "disagree": 0, "too_close_to_tell": 2}, "mean_difference": 1.36, "mean_absolute_difference_as_percent_of_the_mean_size": 18.1, "mean_absolute_difference_in_changes_between_members_as_percent_of_their_mean_size": 23.3}, "HSE06 against r²SCAN+rVV10": {"on_each_member's_sign": {"agree": 5, "disagree": 0}, "on_each_pair's_order": {"agree": 8, "disagree": 0, "too_close_to_tell": 2}, "mean_difference": 0.18, "mean_absolute_difference_as_percent_of_the_mean_size": 2.4, "mean_absolute_difference_in_changes_between_members_as_percent_of_their_mean_size": 6.7}}}, {"quantity": "the wurtzite phase's C33, in GPa", "methods_and_checks": ["DFT, for one domain at 0 K, from structures that the learned potential PET-MAD proposed. Each functional has its own relaxations. Against measurements, the stiffness of stress-free cells in r²SCAN+rVV10 had errors of −16 to +14% (19 values) in AlN and its alloys."], "members": [{"member": "Mg", "r²SCAN+rVV10": 350.0, "r²SCAN": 350.0, "PBEsol": 321.0, "LDA": 336.0, "HSE06": 348.0}, {"member": "Ca", "r²SCAN+rVV10": 335.0, "r²SCAN": 335.0, "PBEsol": 307.0, "LDA": 321.0, "HSE06": 333.0}, {"member": "Zn", "r²SCAN+rVV10": 361.0, "r²SCAN": 361.0, "PBEsol": 332.0, "LDA": 348.0, "HSE06": 358.0}, {"member": "Be", "r²SCAN+rVV10": 362.0, "r²SCAN": 362.0, "PBEsol": 333.0, "LDA": 347.0, "HSE06": 359.0}, {"member": "Sr", "r²SCAN+rVV10": 334.0, "r²SCAN": 334.0, "PBEsol": 308.0, "LDA": 321.0, "HSE06": 332.0}], "agreement": {"margin": 1.5, "all methods": {"on_each_member's_sign": {"agree": 5, "disagree": 0}, "on_each_pair's_order": {"agree": 8, "disagree": 0, "too_close_to_tell": 2}}, "r²SCAN against r²SCAN+rVV10": {"on_each_member's_sign": {"agree": 5, "disagree": 0}, "on_each_pair's_order": {"agree": 8, "disagree": 0, "too_close_to_tell": 2}, "mean_difference": 0.0, "mean_absolute_difference_as_percent_of_the_mean_size": 0.0, "mean_absolute_difference_in_changes_between_members_as_percent_of_their_mean_size": 0.0}, "PBEsol against r²SCAN+rVV10": {"on_each_member's_sign": {"agree": 5, "disagree": 0}, "on_each_pair's_order": {"agree": 8, "disagree": 0, "too_close_to_tell": 2}, "mean_difference": -28.2, "mean_absolute_difference_as_percent_of_the_mean_size": 8.1, "mean_absolute_difference_in_changes_between_members_as_percent_of_their_mean_size": 8.5}, "LDA against r²SCAN+rVV10": {"on_each_member's_sign": {"agree": 5, "disagree": 0}, "on_each_pair's_order": {"agree": 8, "disagree": 0, "too_close_to_tell": 2}, "mean_difference": -13.8, "mean_absolute_difference_as_percent_of_the_mean_size": 4.0, "mean_absolute_difference_in_changes_between_members_as_percent_of_their_mean_size": 6.1}, "HSE06 against r²SCAN+rVV10": {"on_each_member's_sign": {"agree": 5, "disagree": 0}, "on_each_pair's_order": {"agree": 8, "disagree": 0, "too_close_to_tell": 2}, "mean_difference": -2.4, "mean_absolute_difference_as_percent_of_the_mean_size": 0.7, "mean_absolute_difference_in_changes_between_members_as_percent_of_their_mean_size": 3.7}}}]}